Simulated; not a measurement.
{"property": "energy of a planar fault", "host": "CdSe", "host_structure": "zinc-blende", "fault": "intrinsic stacking fault on (1 1 1)", "series": ["The intrinsic stacking fault on (1 1 1) in zinc-blende crystals", "Planar faults in zinc-blende CdSe"], "definition": "The energy is the excess over the perfect crystal, for each unit of the fault's area. A negative energy means that the faulted crystal lies below the perfect one.", "method": "r²SCAN, with plane waves and PAW, in a periodic cell of 28 atoms with no vacuum, and one fault in its 50 Å. The stacking defines the structure, so none was searched for. The atoms and the cell relaxed along the normal, keeping the threefold symmetry. The plane waves faded out smoothly about a cutoff of 450 eV, with Gaussian smearing of 0.01 eV, and energies are taken to zero width. It was relaxed on 6×6×1 k-points, and its energy is on 11×11×1. The DFT code's search for lower electronic states ran on each final structure, and included magnetic ones. HSE06, PBEsol and LDA repeated it as single points on r²SCAN's structures, at 300, 300 and 300 eV. The structures were scaled by 0.992 for PBEsol and 0.980 for LDA, which brings the pure host to that functional's own volume. HSE06 took the coarser mesh, and its energies add r²SCAN's change from that to the finer one. TASK gave band edges alone. There is no spin–orbit coupling, and no vibration or temperature. Neighbours are listed out to 3.24 Å, or to 1.22 times the nearest one's distance if that is more.", "known_errors": "Against measured intrinsic, I2 and single Shockley faults in 20 semiconductors, the median error was 10% (6 mJ/m²) in r²SCAN, 11% in HSE06, 18% in PBEsol and 29% in LDA. r²SCAN missed by a factor of 1.7 to 4.6 in ZnO, where it was low, and in GaN, InN, BeO, ZnS and ZnSe, where it was high. Other stackings' energies weren't checked. Cells half as long again moved 14 faults' energies by 1.2 mJ/m² (0.5%) on average, and at most by 9 (2.5%).", "fault_energy_mJ_per_m2": {"r2SCAN": -1.1, "HSE06": -1.0, "PBEsol": 3.3, "LDA": 6.1}, "agreement": "A method is within 2 of zero, so the sign is unsure. They span 7.2, or 250% of their mean size.", "beyond_DFT": {"about": "The random-phase approximation on r²SCAN's orbitals, in the DFT code, for unrelaxed and evenly spaced layers in a cell of 16 atoms, on 8×8×1 k-points, at 570 eV with screening to 300. The estimate adds its difference from r²SCAN there to r²SCAN's relaxed energy. On 19 measured faults such estimates had a median error of 16% (4 mJ/m²), against about 10% for r²SCAN.", "in_that_cell_mJ_per_m2": {"r2SCAN": -1.1, "RPA": -4.1}, "RPA_estimate_mJ_per_m2": -4.1}, "band_edges": {"about": "These are one-electron levels of the repeated cell, with no exciton. Each shift is from the perfect crystal's edge, aligned by the atoms' potentials midway between faults, and a narrowing over the gap means that the bands overlap. r²SCAN looked for the edges at the crystal's valleys and along lines of the plane's zone, and the other functionals took its best k-points, which are in the cell's first two reciprocal vectors. A share is a level's within 4 Å of a fault's middle, where 21% of the atoms lie. A level that the fault binds weakly or repels depends on the faults' spacing, and on the field that their steps of potential leave between them. A shift away from the gap comes from the repetition, and a lone fault has none. Against 12 measured falls of an exciton's energy at stacking faults, HSE06's narrowing had a median error of 23% (0.03 eV). It was within 15% for six of seven faults in 4H-SiC and 78% too large for the (4,1) fault, and 31 to 52% too small in GaN, ZnO and GaAs. Other boundaries' levels weren't checked. Cells half as long again moved five narrowings by 0.02 eV (14%) on average, and more than doubled 3C-SiC's, which is polar.", "HSE06": {"perfect_gap_eV": 1.486, "narrowing_eV": -0.005, "last_filled_level": {"shift_eV": 0.002, "share_near_a_fault": 0.24, "k_in_the_plane": [0.0, 0.0]}, "first_empty_level": {"shift_eV": 0.008, "share_near_a_fault": 0.19, "k_in_the_plane": [0.0, 0.0]}}, "r2SCAN": {"perfect_gap_eV": 1.046, "narrowing_eV": -0.004, "last_filled_level": {"shift_eV": 0.004, "share_near_a_fault": 0.23, "k_in_the_plane": [0.0, 0.0]}, "first_empty_level": {"shift_eV": 0.008, "share_near_a_fault": 0.19, "k_in_the_plane": [0.0, 0.0]}}, "TASK": {"perfect_gap_eV": 2.027, "narrowing_eV": -0.004, "last_filled_level": {"shift_eV": 0.006, "share_near_a_fault": 0.23, "k_in_the_plane": [0.0, 0.0]}, "first_empty_level": {"shift_eV": 0.01, "share_near_a_fault": 0.18, "k_in_the_plane": [0.0, 0.0]}}, "agreement_on_the_narrowing": "Every method is within 0.01 of zero."}, "rise_in_an_electron's_potential_energy_across_the_fault_towards_the_cation_face_eV": {"r2SCAN": 0.054, "HSE06": 0.056, "PBEsol": 0.045, "LDA": 0.039}, "at_the_fault_r2SCAN": {"energy_for_each_cell_of_the_plane_meV": -1.1, "area_of_that_cell_ang2": 16.29, "on_the_coarser_mesh_mJ_per_m2": -1.4, "expansion_along_the_normal_ang": 0.003, "before_relaxing_mJ_per_m2": -1.0, "layers_by_cubic_or_hexagonal_stacking": "cccccchhcccccc", "nearest_inequivalent_atoms": [{"element": "Se", "height_ang": -3.99, "stacking": "cubic", "neighbours_ang": "4 Cd at 2.657", "bader_charge_e": -0.82}, {"element": "Cd", "height_ang": -3.1, "stacking": "hexagonal", "neighbours_ang": "4 Se at 2.657", "bader_charge_e": 0.82}, {"element": "Se", "height_ang": -0.44, "stacking": "hexagonal", "neighbours_ang": "4 Cd at 2.656", "bader_charge_e": -0.83}, {"element": "Cd", "height_ang": 0.44, "stacking": "hexagonal", "neighbours_ang": "4 Se at 2.656", "bader_charge_e": 0.83}, {"element": "Se", "height_ang": 3.1, "stacking": "hexagonal", "neighbours_ang": "4 Cd at 2.655", "bader_charge_e": -0.82}, {"element": "Cd", "height_ang": 3.98, "stacking": "cubic", "neighbours_ang": "4 Se at 2.655", "bader_charge_e": 0.82}]}, "perfect_crystal_r2SCAN": {"space_group": "F-43m (216)", "unstrained_cell_to_which_the_indices_refer": {"a_ang": 6.133, "b_ang": 6.133, "c_ang": 6.133, "alpha": 90.0, "beta": 90.0, "gamma": 90.0}, "bulk_modulus_at_fixed_shape_and_sites_GPa": 52, "unstrained_gap_eV": 1.05, "atoms": [{"element": "Se", "neighbours_ang": "4 Cd at 2.656", "bader_charge_e": -0.82}, {"element": "Cd", "neighbours_ang": "4 Se at 2.656", "bader_charge_e": 0.82}]}, "structure_r2SCAN": {"space_group": "P3m1 (156)", "cell_ang": [[4.337, 0.0, 0.0], [2.168, 3.756, 0.0], [0.0, 0.0, 49.577]], "atoms_ang": ["Cd 0.000 0.000 -0.002", "Se 0.000 0.000 2.654", "Cd 4.337 2.504 3.539", "Se 4.337 2.504 6.195", "Cd 2.168 1.252 7.080", "Se 2.168 1.252 9.736", "Cd 0.000 0.000 10.621", "Se 0.000 0.000 13.277", "Cd 4.337 2.504 14.162", "Se 4.337 2.504 16.818", "Cd 2.168 1.252 17.703", "Se 2.168 1.252 20.359", "Cd 0.000 0.000 21.247", "Se 0.000 0.000 23.904", "Cd 2.168 1.252 24.789", "Se 2.168 1.252 27.447", "Cd 0.000 0.000 28.329", "Se 0.000 0.000 30.985", "Cd 4.337 2.504 31.870", "Se 4.337 2.504 34.526", "Cd 2.168 1.252 35.411", "Se 2.168 1.252 38.067", "Cd 0.000 0.000 38.952", "Se 0.000 0.000 41.608", "Cd 4.337 2.504 42.493", "Se 4.337 2.504 45.149", "Cd 2.168 1.252 46.034", "Se 2.168 1.252 48.690"]}, "run_times": ["r²SCAN relaxation of the perfect crystal, in the DFT code (2 atoms): 11 s on 8 vCPUs (AMD EPYC).", "r²SCAN relaxation of a fault, with single points of it and of the perfect crystal, in the DFT code (28 atoms): 196 s on 16 vCPUs (AMD EPYC).", "HSE06 single points on r²SCAN's structures, in the DFT code (28 atoms): 532 s on 16 vCPUs (AMD EPYC).", "PBEsol search for the perfect crystal's volume, in the DFT code (2 atoms): 5 s on 8 vCPUs (AMD EPYC).", "PBEsol single points on r²SCAN's structures, in the DFT code (28 atoms): 126 s on 16 vCPUs (AMD EPYC).", "LDA search for the perfect crystal's volume, in the DFT code (2 atoms): 4 s on 8 vCPUs (AMD EPYC).", "LDA single points on r²SCAN's structures, in the DFT code (28 atoms): 105 s on 16 vCPUs (AMD EPYC).", "TASK single points on r²SCAN's structures, in the DFT code (28 atoms): 330 s on 16 vCPUs (AMD EPYC).", "r²SCAN single points with the RPA's energy, on short unrelaxed cells, in the DFT code (16 atoms): 61 s on one H100."]}